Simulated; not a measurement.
{"material": "amorphous Y₁O₀.₉₁N₀.₃₉ on Ga₂AsP", "family": "amorphous insulators on silicon, germanium and other cubic channels", "design": {"channel": "Ga2AsP", "host": "Y", "guest": null, "share": 0.2, "nitrogen": 0.3}, "what": "one periodic stack of amorphous Y₁O₀.₉₁N₀.₃₉ and Ga₂AsP(001), with two interfaces", "formula": "Ga48Y54As20N24O57P20", "method": "A stack is periodic, with two abrupt interfaces on Ga₂AsP(001), and has no native oxide, interlayer, hydrogen or fixed charge. Both of the channel's faces end in Ga. The insulator has just enough extra anions to take the electrons of the faces' cut bonds. The channel is an unstrained, ordered cell of eight atoms, and not a random alloy. The insulator was melted and quenched between the faces by the learned potential PET-MAD, with every mass set to 25 u, under restraints that keep the channel whole, its back bonds free of anions, the anions apart and the film unpolarised. Then r²SCAN relaxed it for up to about eight steps at one k-point, with the channel's inner planes held, and lined up the two sides by the potentials at their atoms. The insulator's edges are medians over 6 cells of the glass alone, which PET-MAD quenched and r²SCAN relaxed. They are from PBE0 with 1/ε∞ of exact exchange, in one snapshot of PET-MAD's zero-point and 300 K vibrations. The channel's edges are HSE06's at r²SCAN's lattice, with the valence edge raised as spin–orbit coupling raises r²SCAN's. The code is our DFT code, but for the channel's lattice and spin–orbit shift and the glass's ε∞, which are VASP's.", "check_against_measurements": {"summary": "This method failed its check, against internal photoemission from one group on 12 channels and photoemission from seven groups on silicon. Between channels, a change in the insulator's conduction edge over the channel's valence edge was 0.68 eV off (root mean square), where 0.5 was allowed and predicting no change gives 0.70. A change of insulator was 0.69 eV off for electrons, against 0.64, and 0.87 for holes, against 0.92. Without silica, both were about twice as far off as predicting no change. Against internal photoemission, the conduction edges of insulators other than silica lay 0.5 eV too low on silicon, on average, and 0.5 eV too high on germanium. Barriers for holes were 0.7 eV too high on average, and Al₂O₃'s and HfO₂'s on silicon 0.9 to 2.3 eV too high. Nine of the alloy channels weren't compared, SiGe among them. The channel's gap, which the barrier for electrons subtracts, is unchecked, as are the density, the permittivity and the bonds.", "properties": {}}, "caveats": ["The potential feels no long-range field, and it sets where the ions near the interface end up, and so the interface's dipole. Melting eight pairs again in r²SCAN moved their mean barriers by up to 0.7 eV, and the standard errors leave that out.", "A stack has a gap if r²SCAN gives it over 0.3 eV at its one k-point. The others are averaged in, and the mean is unsound if they are the majority.", "By our own rule, a cell is partly crystallised if its cations' strongest Bragg peak is over half a perfect crystal's. Glassy ones have 0.15 to 0.4 of it, and some lie between.", "The hybrid's gaps of these glasses can miss those of real films by about 2 eV either way. Silica's is 9.9 eV against a measured 8.9 (Afanas'ev and Stesmans, 2000)."], "this_stack": {"electron_barrier_ev": 0.832, "hole_barrier_ev": 0.793, "r2scan_gap_at_one_k_point_ev": 1.449}, "mean_of_all_stacks": {"electron_barrier_ev": 0.742, "hole_barrier_ev": 0.884, "percent_with_a_gap": 100.0}, "partly_crystallised": false, "strongest_bragg_peak_of_the_cations": 0.237, "mean_atom_of_the_channel_faces": {"bonds_to_insulator_anions": 1.812, "bonds_to_insulator_cations": 0.062, "bonds_along_the_face": 0.0, "share_with_under_four_bonds": 0.188}, "largest_force_left_ev_angstrom": 0.037, "quench_ps": 13.8, "structure_from_learned_potential": {"lattice_angstrom": [[11.115, 0.0, 0.0], [0.0, 11.115, 0.0], [0.0, 0.0, 33.373]], "sites_fractional": [["Ga", 0.9836, 0.9761, 0.4143], ["Ga", 0.1905, 0.1919, 0.4261], ["Ga", 0.0004, 0.4675, 0.4247], ["Ga", 0.2853, 0.7932, 0.4241], ["Ga", 0.4783, 0.9904, 0.4154], ["Ga", 0.7976, 0.2954, 0.4154], ["Ga", 0.5348, 0.5379, 0.42], ["Ga", 0.7613, 0.7565, 0.4139], ["P", 0.1299, 0.3621, 0.3815], ["As", 0.3618, 0.1305, 0.3768], ["P", 0.1294, 0.8688, 0.3759], ["As", 0.3773, 0.6348, 0.3803], ["P", 0.6303, 0.3804, 0.38], ["As", 0.8667, 0.1234, 0.3757], ["P", 0.6223, 0.8758, 0.3756], ["As", 0.8877, 0.6149, 0.3778], ["Ga", 0.0048, 0.2491, 0.3348], ["Ga", 0.2423, 0.9992, 0.3334], ["Ga", 0.0073, 0.7456, 0.3342], ["Ga", 0.2474, 0.4985, 0.3371], ["Ga", 0.5033, 0.2503, 0.3351], ["Ga", 0.7401, 0.9995, 0.333], ["Ga", 0.5029, 0.7509, 0.3337], ["Ga", 0.7502, 0.5037, 0.3342], ["P", 0.125, 0.125, 0.2914], ["As", 0.375, 0.375, 0.2914], ["P", 0.125, 0.625, 0.2914], ["As", 0.375, 0.875, 0.2914], ["P", 0.625, 0.125, 0.2914], ["As", 0.875, 0.375, 0.2914], ["P", 0.625, 0.625, 0.2914], ["As", 0.875, 0.875, 0.2914], ["Ga", 0.0044, 0.0, 0.2498], ["Ga", 0.2456, 0.25, 0.2498], ["Ga", 0.0044, 0.5, 0.2498], ["Ga", 0.2456, 0.75, 0.2498], ["Ga", 0.5044, 0.0, 0.2498], ["Ga", 0.7456, 0.25, 0.2498], ["Ga", 0.5044, 0.5, 0.2498], ["Ga", 0.7456, 0.75, 0.2498], ["P", 0.125, 0.375, 0.2082], ["As", 0.375, 0.125, 0.2082], ["P", 0.125, 0.875, 0.2082], ["As", 0.375, 0.625, 0.2082], ["P", 0.625, 0.375, 0.2082], ["As", 0.875, 0.125, 0.2082], ["P", 0.625, 0.875, 0.2082], ["As", 0.875, 0.625, 0.2082], ["Ga", 0.0044, 0.25, 0.1665], ["Ga", 0.2456, 0.0, 0.1665], ["Ga", 0.0044, 0.75, 0.1665], ["Ga", 0.2456, 0.5, 0.1665], ["Ga", 0.5044, 0.25, 0.1665], ["Ga", 0.7456, 0.0, 0.1665], ["Ga", 0.5044, 0.75, 0.1665], ["Ga", 0.7456, 0.5, 0.1665], ["P", 0.125, 0.125, 0.1249], ["As", 0.375, 0.375, 0.1249], ["P", 0.125, 0.625, 0.1249], ["As", 0.375, 0.875, 0.1249], ["P", 0.625, 0.125, 0.1249], ["As", 0.875, 0.375, 0.1249], ["P", 0.625, 0.625, 0.1249], ["As", 0.875, 0.875, 0.1249], ["Ga", 0.0011, 0.0051, 0.0857], ["Ga", 0.2514, 0.2444, 0.0836], ["Ga", 0.0039, 0.5051, 0.0811], ["Ga", 0.2449, 0.7459, 0.082], ["Ga", 0.5001, 0.0004, 0.0841], ["Ga", 0.7426, 0.2574, 0.0827], ["Ga", 0.5049, 0.4995, 0.0813], ["Ga", 0.745, 0.7502, 0.0835], ["P", 0.1362, 0.3719, 0.0424], ["As", 0.3782, 0.1197, 0.04], ["P", 0.1169, 0.8803, 0.042], ["As", 0.3723, 0.6197, 0.0352], ["P", 0.6241, 0.3764, 0.0367], ["As", 0.8739, 0.1297, 0.0445], ["P", 0.6206, 0.8791, 0.0433], ["As", 0.8681, 0.6304, 0.0373], ["Ga", 0.0221, 0.2353, 0.0056], ["Ga", 0.2325, 0.0079, 0.0001], ["Ga", 0.9368, 0.8273, 0.0108], ["Ga", 0.2857, 0.4406, 0.9963], ["Ga", 0.5203, 0.2254, 0.9957], ["Ga", 0.7329, 0.0189, 0.0033], ["Ga", 0.5403, 0.7247, 0.0033], ["Ga", 0.7191, 0.5163, 0.99], ["O", 0.6355, 0.3429, 0.6907], ["O", 0.6737, 0.6184, 0.5904], ["O", 0.3007, 0.2315, 0.8267], ["O", 0.0307, 0.6872, 0.9281], ["Y", 0.0013, 0.4627, 0.6871], ["Y", 0.2233, 0.717, 0.949], ["Y", 0.2025, 0.046, 0.8285], ["Y", 0.9133, 0.4795, 0.5108], ["O", 0.9426, 0.8284, 0.7106], ["N", 0.0851, 0.0755, 0.4475], ["N", 0.7271, 0.5317, 0.765], ["Y", 0.3329, 0.2453, 0.7587], ["Y", 0.9987, 0.7567, 0.4804], ["N", 0.5792, 0.0944, 0.6547], ["O", 0.97, 0.0594, 0.7969], ["Y", 0.4301, 0.9934, 0.6197], ["Y", 0.971, 0.2865, 0.5961], ["Y", 0.12, 0.9315, 0.5796], ["O", 0.4269, 0.8761, 0.6786], ["N", 0.8322, 0.8977, 0.9737], ["O", 0.1225, 0.3126, 0.8934], ["O", 0.0941, 0.721, 0.6057], ["O", 0.9473, 0.1365, 0.6449], ["Y", 0.761, 0.2071, 0.6658], ["O", 0.6418, 0.8863, 0.7822], ["Y", 0.8709, 0.9575, 0.6677], ["O", 0.9594, 0.2885, 0.9574], ["O", 0.4591, 0.1473, 0.8889], ["N", 0.0948, 0.1666, 0.5611], ["O", 0.895, 0.7337, 0.8072], ["Y", 0.5141, 0.2972, 0.8449], ["O", 0.4377, 0.4589, 0.4577], ["O", 0.7105, 0.8443, 0.6862], ["O", 0.2789, 0.1979, 0.4768], ["N", 0.2965, 0.191, 0.6953], ["O", 0.2126, 0.6, 0.8158], ["Y", 0.1938, 0.6025, 0.7501], ["N", 0.0199, 0.9257, 0.5226], ["N", 0.825, 0.4928, 0.9463], ["Y", 0.301, 0.5678, 0.4927], ["O", 0.8943, 0.3141, 0.7135], ["O", 0.1809, 0.0861, 0.7634], ["Y", 0.7374, 0.9826, 0.9145], ["O", 0.6016, 0.9244, 0.8719], ["N", 0.2841, 0.4618, 0.5506], ["O", 0.9923, 0.5814, 0.742], ["O", 0.4877, 0.251, 0.5245], ["Y", 0.8295, 0.1584, 0.8288], ["O", 0.1771, 0.592, 0.6823], ["N", 0.8441, 0.8517, 0.6095], ["N", 0.8443, 0.1387, 0.8957], ["N", 0.7873, 0.1071, 0.5222], ["Y", 0.9044, 0.5216, 0.7952], ["O", 0.2131, 0.0724, 0.8957], ["Y", 0.1929, 0.4134, 0.8368], ["O", 0.5439, 0.3789, 0.6056], ["Y", 0.2848, 0.9857, 0.7161], ["O", 0.0064, 0.5239, 0.8587], ["N", 0.8989, 0.3553, 0.4537], ["N", 0.868, 0.5803, 0.659], ["O", 0.9914, 0.4762, 0.5715], ["O", 0.1587, 0.3707, 0.7693], ["Y", 0.2197, 0.9729, 0.4873], ["O", 0.2962, 0.9076, 0.9621], ["Y", 0.5323, 0.5594, 0.7778], ["O", 0.1632, 0.9547, 0.6536], ["Y", 0.6637, 0.2757, 0.5522], ["Y", 0.4629, 0.2584, 0.654], ["Y", 0.72, 0.0064, 0.4671], ["O", 0.6557, 0.6394, 0.4419], ["Y", 0.1802, 0.5314, 0.6041], ["O", 0.3633, 0.9388, 0.8376], ["O", 0.3603, 0.6078, 0.6222], ["O", 0.3631, 0.4236, 0.8764], ["Y", 0.0933, 0.7666, 0.672], ["Y", 0.7899, 0.6757, 0.7125], ["N", 0.3471, 0.7308, 0.9007], ["Y", 0.8188, 0.9058, 0.5459], ["Y", 0.7044, 0.3284, 0.754], ["N", 0.3849, 0.9057, 0.4525], ["N", 0.4635, 0.6565, 0.5206], ["O", 0.3887, 0.3248, 0.9715], ["Y", 0.6682, 0.6374, 0.5088], ["O", 0.123, 0.8549, 0.8289], ["O", 0.1037, 0.3651, 0.6382], ["N", 0.6469, 0.1316, 0.9684], ["Y", 0.465, 0.5348, 0.5745], ["Y", 0.1738, 0.1688, 0.6444], ["O", 0.5699, 0.1053, 0.4451], ["N", 0.621, 0.6435, 0.9639], ["Y", 0.4657, 0.85, 0.5226], ["Y", 0.3385, 0.7401, 0.8357], ["Y", 0.0107, 0.8737, 0.7723], ["O", 0.6593, 0.8585, 0.5053], ["O", 0.2009, 0.5142, 0.9559], ["Y", 0.5354, 0.0196, 0.8119], ["O", 0.4899, 0.3708, 0.779], ["Y", 0.4121, 0.6763, 0.6798], ["Y", 0.9033, 0.6549, 0.5926], ["O", 0.5432, 0.881, 0.5839], ["O", 0.2939, 0.938, 0.5492], ["Y", 0.0223, 0.4686, 0.9254], ["N", 0.3405, 0.1697, 0.6082], ["Y", 0.0374, 0.1478, 0.9183], ["N", 0.8666, 0.8712, 0.4422], ["N", 0.8675, 0.6775, 0.524], ["Y", 0.6951, 0.7763, 0.8322], ["O", 0.776, 0.076, 0.7141], ["O", 0.1767, 0.8094, 0.7357], ["O", 0.3865, 0.6315, 0.7427], ["Y", 0.5994, 0.983, 0.7131], ["Y", 0.9834, 0.1304, 0.5057], ["Y", 0.02, 0.221, 0.7553], ["O", 0.8916, 0.3169, 0.7965], ["Y", 0.0116, 0.7259, 0.861], ["Y", 0.6887, 0.4806, 0.6398], ["O", 0.6136, 0.3867, 0.8941], ["Y", 0.8227, 0.6994, 0.941], ["O", 0.1244, 0.1218, 0.9795], ["O", 0.6013, 0.6305, 0.6757], ["Y", 0.4602, 0.2619, 0.4624], ["Y", 0.3939, 0.9565, 0.9031], ["Y", 0.4984, 0.5627, 0.8985], ["N", 0.5352, 0.6468, 0.8388], ["Y", 0.2922, 0.2521, 0.5489], ["Y", 0.655, 0.7841, 0.6258], ["O", 0.78, 0.3145, 0.6088], ["O", 0.8237, 0.8001, 0.8863], ["O", 0.2043, 0.7606, 0.4739], ["O", 0.4408, 0.0531, 0.7539], ["O", 0.0583, 0.5533, 0.4695], ["N", 0.647, 0.1888, 0.809], ["Y", 0.3139, 0.2577, 0.9105], ["O", 0.7167, 0.4414, 0.5231], ["Y", 0.7511, 0.2954, 0.9302]]}, "structure_after_r2scan": {"lattice_angstrom": [[11.115, 0.0, 0.0], [0.0, 11.115, 0.0], [0.0, 0.0, 33.373]], "sites_fractional": [["Ga", 0.9816, 0.9743, 0.4126], ["Ga", 0.1938, 0.1926, 0.4227], ["Ga", 0.998, 0.465, 0.4228], ["Ga", 0.2904, 0.7919, 0.4232], ["Ga", 0.4802, 0.9929, 0.4123], ["Ga", 0.7957, 0.2905, 0.4141], ["Ga", 0.5381, 0.5373, 0.4189], ["Ga", 0.7611, 0.7553, 0.4141], ["P", 0.1303, 0.3632, 0.3796], ["As", 0.3613, 0.1304, 0.3739], ["P", 0.1298, 0.8659, 0.3752], ["As", 0.3795, 0.6338, 0.3792], ["P", 0.6322, 0.3808, 0.3782], ["As", 0.8673, 0.1221, 0.3739], ["P", 0.6234, 0.8743, 0.3744], ["As", 0.8867, 0.6147, 0.3771], ["Ga", 0.0055, 0.2491, 0.3344], ["Ga", 0.2404, 0.9971, 0.333], ["Ga", 0.0074, 0.7447, 0.3341], ["Ga", 0.2477, 0.4991, 0.3369], ["Ga", 0.505, 0.2517, 0.335], ["Ga", 0.7399, 0.999, 0.3325], ["Ga", 0.5036, 0.7504, 0.3333], ["Ga", 0.75, 0.5039, 0.3338], ["P", 0.125, 0.125, 0.2914], ["As", 0.375, 0.375, 0.2914], ["P", 0.125, 0.625, 0.2914], ["As", 0.375, 0.875, 0.2914], ["P", 0.625, 0.125, 0.2914], ["As", 0.875, 0.375, 0.2914], ["P", 0.625, 0.625, 0.2914], ["As", 0.875, 0.875, 0.2914], ["Ga", 0.0044, 0.0, 0.2498], ["Ga", 0.2456, 0.25, 0.2498], ["Ga", 0.0044, 0.5, 0.2498], ["Ga", 0.2456, 0.75, 0.2498], ["Ga", 0.5044, 0.0, 0.2498], ["Ga", 0.7456, 0.25, 0.2498], ["Ga", 0.5044, 0.5, 0.2498], ["Ga", 0.7456, 0.75, 0.2498], ["P", 0.125, 0.375, 0.2082], ["As", 0.375, 0.125, 0.2082], ["P", 0.125, 0.875, 0.2082], ["As", 0.375, 0.625, 0.2082], ["P", 0.625, 0.375, 0.2082], ["As", 0.875, 0.125, 0.2082], ["P", 0.625, 0.875, 0.2082], ["As", 0.875, 0.625, 0.2082], ["Ga", 0.0044, 0.25, 0.1665], ["Ga", 0.2456, 0.0, 0.1665], ["Ga", 0.0044, 0.75, 0.1665], ["Ga", 0.2456, 0.5, 0.1665], ["Ga", 0.5044, 0.25, 0.1665], ["Ga", 0.7456, 0.0, 0.1665], ["Ga", 0.5044, 0.75, 0.1665], ["Ga", 0.7456, 0.5, 0.1665], ["P", 0.125, 0.125, 0.1249], ["As", 0.375, 0.375, 0.1249], ["P", 0.125, 0.625, 0.1249], ["As", 0.375, 0.875, 0.1249], ["P", 0.625, 0.125, 0.1249], ["As", 0.875, 0.375, 0.1249], ["P", 0.625, 0.625, 0.1249], ["As", 0.875, 0.875, 0.1249], ["Ga", 0.001, 0.0055, 0.0858], ["Ga", 0.2513, 0.2441, 0.0833], ["Ga", 0.0044, 0.5049, 0.081], ["Ga", 0.2445, 0.7459, 0.0817], ["Ga", 0.501, 0.9995, 0.0838], ["Ga", 0.7433, 0.2564, 0.0823], ["Ga", 0.5062, 0.4982, 0.0808], ["Ga", 0.7448, 0.7503, 0.083], ["P", 0.1356, 0.3719, 0.0421], ["As", 0.3784, 0.1188, 0.0394], ["P", 0.1165, 0.8813, 0.042], ["As", 0.3724, 0.6194, 0.0346], ["P", 0.6264, 0.3761, 0.0358], ["As", 0.8757, 0.129, 0.0436], ["P", 0.6213, 0.8788, 0.0422], ["As", 0.8689, 0.631, 0.0362], ["Ga", 0.0246, 0.2348, 0.0042], ["Ga", 0.2314, 0.0071, 0.9994], ["Ga", 0.9362, 0.8298, 0.0102], ["Ga", 0.2863, 0.4393, 0.996], ["Ga", 0.5223, 0.2242, 0.9952], ["Ga", 0.7348, 0.0183, 0.0021], ["Ga", 0.5409, 0.7229, 0.0018], ["Ga", 0.7211, 0.5167, 0.9885], ["O", 0.6434, 0.3247, 0.6889], ["O", 0.6671, 0.6065, 0.5877], ["O", 0.3055, 0.222, 0.8263], ["O", 0.0325, 0.6817, 0.926], ["Y", 0.0101, 0.4594, 0.6854], ["Y", 0.2221, 0.7109, 0.9496], ["Y", 0.1996, 0.0399, 0.8274], ["Y", 0.9134, 0.4786, 0.509], ["O", 0.9526, 0.8164, 0.7046], ["N", 0.0858, 0.0774, 0.4427], ["N", 0.7219, 0.523, 0.7626], ["Y", 0.3334, 0.2418, 0.7589], ["Y", 0.0036, 0.7571, 0.4798], ["N", 0.5781, 0.0761, 0.6522], ["O", 0.967, 0.0542, 0.7952], ["Y", 0.4105, 0.9787, 0.6224], ["Y", 0.9751, 0.2811, 0.5935], ["Y", 0.1181, 0.9878, 0.5754], ["O", 0.429, 0.8587, 0.6808], ["N", 0.8345, 0.8981, 0.9716], ["O", 0.1193, 0.3069, 0.8919], ["O", 0.0863, 0.6991, 0.6085], ["O", 0.9607, 0.1075, 0.6348], ["Y", 0.7755, 0.195, 0.6648], ["O", 0.6425, 0.8757, 0.7812], ["Y", 0.8657, 0.937, 0.6629], ["O", 0.9582, 0.2854, 0.9561], ["O", 0.4517, 0.1428, 0.8929], ["N", 0.091, 0.1758, 0.5508], ["O", 0.8952, 0.7268, 0.805], ["Y", 0.5089, 0.2857, 0.8464], ["O", 0.4389, 0.4558, 0.4547], ["O", 0.71, 0.8269, 0.6845], ["O", 0.2826, 0.1965, 0.4723], ["N", 0.312, 0.1881, 0.6957], ["O", 0.2097, 0.5981, 0.8171], ["Y", 0.1897, 0.6077, 0.7511], ["N", 0.0239, 0.9323, 0.5196], ["N", 0.8248, 0.492, 0.9442], ["Y", 0.3022, 0.5624, 0.4909], ["O", 0.9276, 0.2888, 0.7038], ["O", 0.182, 0.083, 0.7619], ["Y", 0.7347, 0.9816, 0.9137], ["O", 0.6058, 0.9206, 0.8697], ["N", 0.2847, 0.454, 0.5474], ["O", 0.9891, 0.5678, 0.7415], ["O", 0.4901, 0.2418, 0.5226], ["Y", 0.8252, 0.1526, 0.8269], ["O", 0.1829, 0.5903, 0.684], ["N", 0.8269, 0.8387, 0.6052], ["N", 0.8412, 0.1368, 0.8938], ["N", 0.7827, 0.1039, 0.5178], ["Y", 0.8975, 0.5126, 0.7945], ["O", 0.2062, 0.0645, 0.8942], ["Y", 0.1931, 0.4088, 0.837], ["O", 0.5451, 0.3655, 0.6022], ["Y", 0.2928, 0.9782, 0.7177], ["O", 0.0032, 0.5152, 0.8568], ["N", 0.9011, 0.3492, 0.4512], ["N", 0.8636, 0.5606, 0.6572], ["O", 0.9886, 0.4695, 0.569], ["O", 0.1589, 0.3608, 0.771], ["Y", 0.2212, 0.9789, 0.4839], ["O", 0.2908, 0.9042, 0.9614], ["Y", 0.5318, 0.5565, 0.7788], ["O", 0.1956, 0.9532, 0.6519], ["Y", 0.6656, 0.2687, 0.5508], ["Y", 0.4712, 0.2428, 0.6518], ["Y", 0.7072, 0.9986, 0.4675], ["O", 0.657, 0.6385, 0.4413], ["Y", 0.1799, 0.5225, 0.6015], ["O", 0.361, 0.9331, 0.8374], ["O", 0.3587, 0.5936, 0.6218], ["O", 0.3625, 0.4152, 0.8766], ["Y", 0.1138, 0.7698, 0.669], ["Y", 0.7909, 0.6598, 0.7101], ["N", 0.3454, 0.7241, 0.9013], ["Y", 0.825, 0.8978, 0.5428], ["Y", 0.6859, 0.32, 0.7553], ["N", 0.3891, 0.9072, 0.4497], ["N", 0.4598, 0.6495, 0.519], ["O", 0.3908, 0.3255, 0.9712], ["Y", 0.6659, 0.6333, 0.5101], ["O", 0.1187, 0.8515, 0.8256], ["O", 0.108, 0.36, 0.6354], ["N", 0.6482, 0.1303, 0.9673], ["Y", 0.4631, 0.526, 0.5736], ["Y", 0.1788, 0.171, 0.6495], ["O", 0.5757, 0.1107, 0.4394], ["N", 0.6206, 0.6409, 0.9622], ["Y", 0.4568, 0.8433, 0.5237], ["Y", 0.3409, 0.7337, 0.8369], ["Y", 0.0054, 0.8696, 0.77], ["O", 0.6518, 0.8528, 0.5076], ["O", 0.2007, 0.5069, 0.9546], ["Y", 0.5342, 0.0081, 0.8108], ["O", 0.4929, 0.3659, 0.7794], ["Y", 0.4107, 0.6595, 0.6802], ["Y", 0.9004, 0.6465, 0.593], ["O", 0.5098, 0.8551, 0.5865], ["O", 0.2922, 0.9602, 0.5449], ["Y", 0.021, 0.4646, 0.9242], ["N", 0.3291, 0.1633, 0.6077], ["Y", 0.0339, 0.1425, 0.9173], ["N", 0.8647, 0.8721, 0.4417], ["N", 0.8685, 0.6779, 0.5221], ["Y", 0.6966, 0.7707, 0.8323], ["O", 0.7836, 0.0573, 0.7101], ["O", 0.1784, 0.8081, 0.7364], ["O", 0.3839, 0.6194, 0.7433], ["Y", 0.6027, 0.9694, 0.7114], ["Y", 0.975, 0.1352, 0.4983], ["Y", 0.0218, 0.2158, 0.755], ["O", 0.8779, 0.3088, 0.7908], ["Y", 0.0149, 0.7181, 0.8585], ["Y", 0.6874, 0.4666, 0.638], ["O", 0.6134, 0.3808, 0.893], ["Y", 0.828, 0.6999, 0.9401], ["O", 0.1311, 0.1261, 0.9774], ["O", 0.5983, 0.6137, 0.6733], ["Y", 0.464, 0.2605, 0.4611], ["Y", 0.3843, 0.9549, 0.9034], ["Y", 0.4996, 0.5551, 0.899], ["N", 0.5339, 0.643, 0.8396], ["Y", 0.2962, 0.2458, 0.5474], ["Y", 0.6426, 0.7713, 0.6241], ["O", 0.7837, 0.2999, 0.6069], ["O", 0.8268, 0.7958, 0.8846], ["O", 0.2091, 0.759, 0.4721], ["O", 0.4454, 0.0429, 0.753], ["O", 0.0565, 0.5534, 0.4664], ["N", 0.6413, 0.1791, 0.8086], ["Y", 0.3074, 0.2558, 0.9128], ["O", 0.7186, 0.4352, 0.5205], ["Y", 0.7511, 0.2924, 0.9301]]}, "definitions": "The barrier for holes is the channel's valence edge less the insulator's, and that for electrons is the insulator's conduction edge less the channel's. By our own rule, the glass's valence edge passes over one filled level for every 20 anions, which in oxides usually puts it 0.2 to 0.7 eV under the highest, and with nitrogen can put it further. Its conduction edge passes over up to as many empty levels that are spread over fewer than ten atoms.", "run_times": ["r²SCAN and HSE06 on the channel's crystal in our DFT code (8 atoms): 49 s on 16 vCPUs (AMD EPYC).", "melt, quench and vibrations of the glass with PET-MAD, 6 runs (99 atoms): 997 to 1,136 s each on 4 vCPUs (Intel Xeon).", "r²SCAN relaxation of the glass in our DFT code, 6 runs (99 atoms): 90 to 743 s each on 16 vCPUs (AMD EPYC).", "levels of the glass in our DFT code, once with HSE06 and twice with dielectric-dependent PBE0, 6 runs (99 atoms): 201 to 365 s each on 16 vCPUs (AMD EPYC).", "melt and quench of the insulator on the channel with PET-MAD, 10 runs (223 atoms): 643 to 2,545 s each on 16 vCPUs (AMD EPYC, Intel Xeon).", "r²SCAN relaxation of the stack in our DFT code, 10 runs (223 atoms): 251 to 680 s each on 16 vCPUs (AMD EPYC, Intel Xeon)."]}